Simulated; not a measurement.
{"formula": "Fe3Co3Si2", "space_group": "R3m", "property": "plasma frequency and Fermi velocity", "method": {"name": "r²SCAN", "program": "The DFT code and BoltzTraP2 26.3.1", "known_error": "In our tests on 28 metals, its plasma frequencies missed the measured ones by 13% in the median and were mostly too high, most of all in the magnets Fe and FeSn, at 1.7 and 2.6 times the measured."}, "notes": ["BoltzTraP2 interpolated the bands from 1794 irreducible k-points. The sums over the Fermi surface are at 300 K, without spin–orbit coupling. The plasma frequency is Drude's, unscreened. All electrons are taken to have one mean free path λ, which isn't calculated. Correlations that make electrons heavier are left out.", "These are the figures of the magnetic order that is given, and can change much with that order.", "The remaining notes are on the crystal's structure and ground state.", "r²SCAN can give a metal moments that are too large, or that the real one lacks, and can choose the wrong order."], "structure": {"cell": {"a": 3.943, "c": 19.337}, "sites": [["Fe", "3a", 0, 0, 0], ["Fe", "3a", 0, 0, 0.1241], ["Fe", "3a", 0, 0, 0.4988], ["Co", "3a", 0, 0, 0.373], ["Co", "3a", 0, 0, 0.6244], ["Co", "3a", 0, 0, 0.8755], ["Si", "3a", 0, 0, 0.2483], ["Si", "3a", 0, 0, 0.7504]], "relaxed_in": "r²SCAN", "starting_structure": "a calculated one from the Materials Project"}, "values": {"plasma_frequency_eV": 5.12, "rms_fermi_velocity_1e5_m_per_s": 7.76, "resistivity_times_mean_free_path_1e-16_ohm_m2": 15.1, "lowest_plasma_frequency_eV": 4.64, "highest_plasma_frequency_eV": 5.34, "resistivity_times_mean_free_path_along_best_axis_1e-16_ohm_m2": 13.9, "resistivity_times_mean_free_path_along_worst_axis_1e-16_ohm_m2": 18.1, "spin_polarisation_of_current_percent": 100}, "ground_state": {"method": "r²SCAN", "program": "dft", "energy_above_hull_meV_per_atom": 0, "magnetic_order": "ferromagnetic"}, "notes_on_the_results": {"notes": ["The plasma frequency is 5.34 eV in the ab plane and 4.64 along c, with a root mean square of 5.12.", "The resistivity times λ is 13.9 × 10⁻¹⁶ Ω m² in the ab plane and 18.1 along c, with a harmonic mean of 15.1.", "The mean plasma frequency is 5.12 eV for the majority spin and 0.01 eV for the minority spin, which add in squares. In these sums the two spins have 0.18 and 0.00 states per eV and atom. With one relaxation time, the current's spin polarisation is 100%, in favour of the majority spin."]}, "run_times": {"this_property": ["r²SCAN single point with band energies, 11 runs (8 atoms, 1,323 k-points, spin-polarised): from 21 s (bands at 266 k-points) to 31 s (bands at 320 k-points) on 16 vCPUs (AMD EPYC), summing to 4.8 min.", "BoltzTraP2, band interpolation and Boltzmann transport, 4 runs (8 atoms, 10 bands): from 25 s (266 irreducible k-points) to 34 s (663 irreducible k-points) on 4 vCPUs (AMD EPYC), summing to 2.0 min.", "Together these used 85 vCPU-minutes."]}}